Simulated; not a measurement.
{"formula": "KEu2I5", "space_group": "P2_1/c", "property": "magnetic ordering temperature, exchange couplings and magnons", "method": {"name": "r²SCAN+U (U = 5.4 eV on Eu) linear response, with a classical Monte Carlo", "program": "The DFT code and UppASD 6.0.2", "known_error": "It gave 0.5 to 2.9 times the measured one, and came within a quarter for none."}, "notes": ["These values belong to the calculated collinear order, which may well not be the real one, and another order would have others.", "The spins are turned slightly, with all the electrons free to relax, and the energy is mapped on E = −Σ J e·e over pairs of unit vectors, so a positive J favours parallel spins.", "The Curie–Weiss temperature is much rougher than an ordering temperature, and can have the wrong sign where couplings compete.", "A coupling's neighbours are the number of such pairs that an atom of its first site has, on average.", "With the same couplings, quantum spins S would have mean-field and Curie–Weiss temperatures (S + 1)/S times as large as these classical ones.", "The model leaves out the spins' dipolar energy, which matters where they order at a few kelvin.", "With a U the couplings and magnons may still be too strong. Classical spins order too low, which can hide that in the temperature.", "An element's sites are numbered as they come in the structure.", "The values leave out spin–orbit coupling.", "The remaining notes are on the crystal's structure and ground state.", "r²SCAN can make the volume of a compound of divalent Eu 5% too small.", "r²SCAN puts europium's filled 4f states too high, so the real gap may be much wider than r²SCAN's.", "With spin–orbit coupling a gap in r²SCAN+rVV10 is usually too narrow, so it needn't be nearer the real one than the gap without.", "r²SCAN+rVV10 can choose the wrong magnetic order, or give one to a crystal that really has none."], "caution": "The crystal's structure or ground state is in some doubt; see the notes after the results.", "structure": {"cell": {"a": 9.832, "b": 8.87, "c": 14.114, "beta": 89.97}, "sites": [["K", "4e", 0.0055, 0.0461, 0.1709], ["Eu", "4e", 0.2494, 0.5768, 0.0057], ["Eu", "4e", 0.4972, 0.5267, 0.32], ["I", "4e", 0.0407, 0.1744, 0.4119], ["I", "4e", 0.2652, 0.6901, 0.7817], ["I", "4e", 0.2762, 0.1662, 0.6824], ["I", "4e", 0.2783, 0.5401, 0.5019], ["I", "4e", 0.4578, 0.1634, 0.402]], "relaxed_in": "r²SCAN+rVV10", "starting_structure": "a calculated one from the Materials Project"}, "values": {"curie_temperature_K": 1.5, "mean_field_temperature_K": 2.9, "curie_weiss_temperature_K": 2.9, "model_keeps_the_order": true, "magnon_bandwidth_meV": 0.38, "spin_wave_stiffness_meV_Å2": 0.39, "exchange_stiffness_pJ_per_m": 0.01, "mean_spins_with_what_they_induce_μB": {"Eu1": 7.0, "Eu2": 7.0}, "chief_couplings": [{"pair": "Eu2–Eu2", "distance_Å": 4.86, "neighbours": 2, "J_meV": 0.06}, {"pair": "Eu1–Eu2", "distance_Å": 5.02, "neighbours": 1, "J_meV": 0.16}, {"pair": "Eu1–Eu2", "distance_Å": 5.08, "neighbours": 1, "J_meV": 0.1}, {"pair": "Eu1–Eu2", "distance_Å": 5.31, "neighbours": 2, "J_meV": 0.16}, {"pair": "Eu1–Eu2", "distance_Å": 6.44, "neighbours": 1, "J_meV": -0.09}, {"pair": "Eu1–Eu1", "distance_Å": 5.09, "neighbours": 1, "J_meV": 0.16}, {"pair": "Eu1–Eu1", "distance_Å": 5.12, "neighbours": 1, "J_meV": 0.11}]}, "ground_state": {"method": "r²SCAN+rVV10", "program": "dft", "energy_above_hull_meV_per_atom": 0, "magnetic_order": "ferromagnetic", "kind_of_order_is_decided_in_this_method": false}, "notes_on_the_results": {"notes": ["Europium's couplings are weak, so they can be sensitive to the PAW data, to the U, and to the orbitals on which that acts, which here are orthogonalised pseudo-atomic ones.", "In this calculation it is an insulator.", "All of one atom's couplings add up to: Eu1 +0.75, Eu2 +0.72 meV. The model fades them out between 7 and 14 Å, and each sum is of the faded ones, though the chief couplings are given whole.", "In the model this order is stable against every small turn, so no spiral, canting or other order lies lower.", "The magnons are from linear spin-wave theory without anisotropy. Their stiffness is the geometric mean of three principal values that run from 0.17 to 1.1 meV Å².", "The response is on a k-mesh of 18 points, with a smearing of 0.05 eV.", "The remaining notes are on the crystal's structure and ground state.", "The magnetic order is undecided, since the lowest states are too close to rank with confidence.", "The gap depends on the order: in r²SCAN+rVV10 and on the same k-points, another state, with opposed spins and no net moment, has a gap that is 0.06 eV wider.", "The ground state's band edges weren't searched for again with spin–orbit coupling, so its gap with that may be too wide."]}, "run_times": {"this_property": ["r²SCAN+U single point (32 atoms, 18 k-points, spin-polarised, light settings): 17 s on 16 vCPUs (AMD EPYC).", "r²SCAN+U single point with exchange couplings (32 atoms, 18 k-points, spin-polarised): 15 min on 16 vCPUs (Intel Xeon).", "UppASD, classical Heisenberg Monte Carlo temperature scan with the model's ground state and spin waves (8 spins and 316 couplings per cell, supercells of some thousands of spins): 68 s on 2 vCPUs (AMD EPYC).", "Together these used 4.0 vCPU-hours."]}}